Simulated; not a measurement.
{"formula": "MgRh2Si", "space_group": "P4/mmm", "property": "plasma frequency and Fermi velocity", "method": {"name": "r²SCAN", "program": "The DFT code and BoltzTraP2 26.3.1", "known_error": "In our tests on 28 metals, its plasma frequencies missed the measured ones by 13% in the median and were mostly too high, most of all in the magnets Fe and FeSn, at 1.7 and 2.6 times the measured."}, "notes": ["BoltzTraP2 interpolated the bands from 798 irreducible k-points. The sums over the Fermi surface are at 300 K, without spin–orbit coupling. The plasma frequency is Drude's, unscreened. All electrons are taken to have one mean free path λ, which isn't calculated. Correlations that make electrons heavier are left out."], "values": {"plasma_frequency_eV": 4.98, "rms_fermi_velocity_1e5_m_per_s": 5.88, "resistivity_times_mean_free_path_1e-16_ohm_m2": 14.5, "lowest_plasma_frequency_eV": 4.82, "highest_plasma_frequency_eV": 5.28, "resistivity_times_mean_free_path_along_best_axis_1e-16_ohm_m2": 9.79, "resistivity_times_mean_free_path_along_worst_axis_1e-16_ohm_m2": 19.1}, "structure": {"cell": {"a": 2.927, "c": 6.369}, "sites": [["Mg", "1a", 0, 0, 0], ["Rh", "2h", 0.5, 0.5, 0.2825], ["Si", "1b", 0, 0, 0.5]], "relaxed_in": "r²SCAN", "starting_structure": "a calculated one from the Open Quantum Materials Database"}, "ground_state": {"method": "r²SCAN", "program": "dft", "energy_above_hull_meV_per_atom": 9, "magnetic_order": "none"}, "notes_on_the_results": {"notes": ["The plasma frequency is 4.82 eV in the ab plane and 5.28 along c, with a root mean square of 4.98. On their own k-mesh, these sums have 0.37 states per eV and atom at the Fermi level.", "The resistivity times λ is 19.1 × 10⁻¹⁶ Ω m² in the ab plane and 9.79 along c, with a harmonic mean of 14.5.", "The remaining notes are on the crystal's structure and ground state.", "The crystal lies 9 meV per atom above another structure of this formula, one from the Materials Project in space group Fm-3m."]}, "run_times": {"this_property": ["r²SCAN single point with band energies, 5 runs (4 atoms, 768 k-points): from 8 s (bands at 126 k-points) to 13 s (bands at 320 k-points) on 4 vCPUs (AMD EPYC), summing to 52 s.", "BoltzTraP2, band interpolation and Boltzmann transport, 3 runs (4 atoms, 5 bands): from 13 s (324 irreducible k-points) to 16 s (126 irreducible k-points) on 4 vCPUs (AMD EPYC), summing to 44 s.", "Together these used 6.4 vCPU-minutes."]}}